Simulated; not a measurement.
{"formula": "ZrO2", "space_group": "P2_1/c", "property": "point defect", "of": {"defect": "P on O's site", "site": ["O", "4e", 0.4313, 0.1674, 0.6551]}, "method": {"name": "DD-RSH-CAM supercell at one k-point, with the atoms relaxed from where r²SCAN left them after a search in PBEsol, and corrected for its size, with r²SCAN's changes of energy in a larger supercell of 144 atoms", "program": "VASP 6.6.1, with our DFT code for the band gap and the permittivities, and pydefect 0.10.1 for the correction", "known_error": "This sort of defect wasn't checked systematically, but donors' levels deeper than 0.1 eV were 0.4 eV from measured ones on average, and anion vacancies' 0.2 eV; those tests had no larger supercell and no relaxation in the hybrid. This method failed a later check on impurities of many sorts, though it would have passed without the cases in Ge. It missed 6 of 24 measured levels, and we allowed at most a fifth. With each missed one put at a band edge, it was off by 19% of the gap on average, and a guess of mid-gap by 28%. That leaves out 82 more, which it hadn't settled or hadn't been run for. Of the 17 in hosts other than Ge it missed 3, and was off by 14%, against that guess's 25%."}, "notes": ["The remaining notes are on the crystal's structure and ground state.", "The gap in r²SCAN is typically 20 to 30% too narrow, by our tests."], "caution": "Some of these results are doubtful; see the notes after them.", "structure": {"cell": {"a": 5.154, "b": 5.225, "c": 5.332, "beta": 99.41}, "sites": [["Zr", "4e", 0.2239, 0.0422, 0.2903], ["O", "4e", 0.0503, 0.7427, 0.5222], ["O", "4e", 0.4313, 0.1674, 0.6551]], "relaxed_in": "r²SCAN", "starting_structure": "a measured one from the Crystallography Open Database"}, "values": {"host_band_gap_eV": 6.27, "stable_charges": [3, 1, -1], "further_charges_may_be_stable": true, "transition_levels": [{"charges": "+3/+1", "above_valence_band_eV": 3.72, "below_conduction_band_eV": 2.56}, {"charges": "+1/-1", "above_valence_band_eV": 4.21, "below_conduction_band_eV": 2.06}]}, "ground_state": {"method": "r²SCAN", "program": "our DFT code", "energy_above_hull_meV_per_atom": 0, "magnetic_order": "none"}, "notes_on_the_results": {"notes": ["Charges from +3 to −1 were calculated, in a supercell of 72 atoms whose images lie 9.6 Å apart. There, at one mean-value k-point, away from Γ, VASP relaxed 73 defect structures with PBEsol, and then, with r²SCAN, the best at each charge that the defect held. A relaxation stops, often at its first step in the second functional, once it is predicted to gain under 4 meV more in the first or 8 meV in the second, and that gain is counted. One that runs out of steps may have up to 50 meV left. The size correction (after Kumagai and Oba) uses a static permittivity of 17 to 23 by axis. Each of two sites of O had its own search through the charges. The numbers here are for the site O2, on which the defect costs least in r²SCAN, to within 0.05 eV, at a charge of +1.", "VASP then relaxed the perfect cell and five of the defect's structures in DD-RSH-CAM, on the same lattice. The perfect cell's atoms moved by up to 0.05 Å, which gained 0.12 eV, and the defect's structures were given the same moves beforehand. The valence-band top is the perfect cell's highest level, moved by r²SCAN's step from its k-point to the true top. The gap of 6.27 eV is DD-RSH-CAM's by our DFT code on r²SCAN's structure, plus the 0.11 eV by which relaxing widened it at the cell's k-point. DD-RSH-CAM's share of exact exchange falls from 100% at short range to 21% at long range, which is the inverse of the crystal's electronic permittivity, and is half way between at 0.3 Å. Where a band edge is made of d levels whose shell isn't full, DD-RSH-CAM's gap can be far too wide: by 1 to 3 eV in the monoxides from MnO to NiO (Liu et al., 2020, J. Phys.: Condens. Matter 32, 015502). In our tests it is 0.7 eV too wide in TiO₂, whose shell is empty, and in LiCoO₂, whose cobalt has no moment, it is 6.5 eV where HSE06 gives 4.2.", "With r²SCAN, VASP also relaxed the states that are stable or nearly so in a larger supercell, of 144 atoms whose images lie 12.5 Å apart, and corrected them likewise. That changed their energies by +0.08 eV at +3, +0.04 eV at +2, +0.08 eV at +1, +0.03 eV at 0 and +0.02 eV at −1. DD-RSH-CAM wasn't run in that cell, and its energies at those charges are given the same changes.", "As the Fermi level rises through the gap, the defect's charge goes from +3 to +1, then −1. (+3/+1) lies 3.72 eV above the valence-band top and 2.56 eV below the conduction-band bottom. It takes more than one electron at once (negative U), and there the charge +2 lies 0.47 eV higher. (+1/−1) lies 4.21 eV above the valence-band top and 2.06 eV below the conduction-band bottom. It takes more than one electron at once (negative U), and there the charge 0 lies 0.38 eV higher.", "Counting from the valence-band top, the study from r²SCAN's energies, in HSE06's gap of 5.2 eV, has (+3/+1) at 2.89 eV; (+1/−1) at 3.38 eV. That puts (+3/+1) 2.32 eV and (+1/−1) 1.83 eV below HSE06's conduction-band bottom.", "At a charge of −1, it has 4 Zr at 2.41 to 2.85 Å and 7 O at 2.73 to 2.92 Å, where O had 3 Zr at 2.05 to 2.14 Å and 5 O at 2.53 to 3.00 Å, and lies 1.0 Å off the site. At a charge of +1, it has 1 O at 1.72 Å, where O had 3 Zr at 2.05 to 2.14 Å (of which 3 Zr are now 2.50 to 3.33 Å away), and lies 1.4 Å off the site. At a charge of +3, it has 2 O at 1.62 to 1.65 Å, where O had 3 Zr at 2.05 to 2.14 Å (of which 3 Zr are now 2.62 to 2.85 Å away), and lies 1.4 Å off the site.", "The defect's own relaxation in DD-RSH-CAM gained 0.11 eV at +3, 0.09 eV at +2, 0.07 eV at +1, 0.05 eV at 0 and 0.06 eV at −1.", "The following capture's numbers are only for information, and aren't settled, since one of its two states isn't counted as stable. At a charge of −1 the defect can capture a hole from the valence-band top, which frees 3.83 eV. The atoms then move, by 2.1 amu^½ Å in mass-weighted distance, and give 0.99 eV to phonons, so the emission peaks at 2.84 eV. Of that relaxation, 0.32 eV is the correction for the cell's size, mostly for the ions' polarisation beyond it. The motion and its forces are only those within the cell. By the forces that set off that motion, the phonons' mean energy is 60 meV, and so the Huang–Rhys factor is 17. That makes the band 0.57 eV wide at half its height in the cold, and 0.63 eV at 300 K. The two states' parabolas cross 2.0 eV up, which is the classical barrier to capture without light. Any error in DD-RSH-CAM's gap passes into these energies. This capture is at the level (0/−1), 3.83 eV above the valence-band top and 2.44 eV below the conduction-band bottom. That isn't among the levels above, since the state at a charge of 0 misses being stable by 0.38 eV where it comes nearest. In that state, with one unpaired electron and 48% of the atoms' spin on one P, it has 4 Zr at 2.45 to 2.82 Å and 7 O at 2.57 to 2.98 Å, where O had 3 Zr at 2.05 to 2.14 Å and 2 O at 2.53 to 2.57 Å, and lies 1.1 Å off the site.", "The levels on the other site are only for information, and are from r²SCAN's energies in the first supercell, counted from HSE06's valence-band top. On O1 it costs 0.01 eV less in mid-gap, and has (+3/−1) at 3.29 eV.", "No charge more positive than +3 was calculated, though it may reach one, so a level may be missing. Only the nearest neighbours are listed, so longer bonds may be left out. An element's sites are numbered in the order in which the structure lists them.", "The functionals r²SCAN, HSE06 and DD-RSH-CAM agree that this defect can turn positive (a donor level) or negative (an acceptor level), and that it is stable at a charge of +3, +1 and −1. A level counts here however deep it is, and needn't dope the crystal. Further charges may be stable in each. Of the levels that can be compared, (+3/+1) differs most: r²SCAN, HSE06 and DD-RSH-CAM put it 55%, 57% and 59% of the way up their gaps, and differ by 4% of the gap. These results aren't independent: each hybrid starts from r²SCAN's structures and spins and tries no other charge, and r²SCAN takes HSE06's band edges."]}, "run_times": {"this_property": ["Our DFT code, r²SCAN DFPT permittivity and Born charges with their ground state (12 atoms, 72 k-points, further k-points of its own for the field's response): 9 s on 16 vCPUs (Intel Xeon).", "Our DFT code, RPA@r²SCAN dielectric matrix at one q-point with its ground state (12 atoms, 4 k-points, 1,272 empty bands, 150 eV screening cutoff): 15 s on 16 vCPUs (AMD EPYC).", "Our DFT code, DD-RSH-CAM single point (12 atoms, 40 k-points): 30 s on 16 vCPUs (Intel Xeon).", "Our DFT code, DD-RSH-CAM's screened stand-in single point with band energies (12 atoms, 40 k-points, bands at 5 k-points): 45 s on 16 vCPUs (AMD EPYC).", "Our DFT code, r²SCAN single point (12 atoms, 72 k-points): 8 s on 4 vCPUs (AMD EPYC).", "Our DFT code, HSE06 single point with band energies (12 atoms, 40 k-points, bands at 5 k-points): 29 s on 16 vCPUs (AMD EPYC).", "Our DFT code, r²SCAN single point with band energies (12 atoms, 126 k-points, bands at 4 k-points): 7 s on 4 vCPUs (AMD EPYC).", "Our DFT code, r²SCAN DFPT Γ-point phonons, permittivity and Born charges with their ground state (12 atoms, 72 k-points, further k-points of its own for the field's response): 28 s on 16 vCPUs (Intel Xeon).", "pydefect, finite-size charge corrections, 86 runs: 2 to 5 s each on 4 vCPUs (AMD EPYC), summing to 3.5 min.", "Its runs, timed or not, include those on the perfect crystal, and the semilocal search for the defect's structures."]}}